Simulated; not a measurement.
{"formula": "WMo2Se4S2", "space_group": "P3m1", "property": "relaxed structure and formation energy", "method": {"name": "r²SCAN+rVV10", "program": "dft", "known_error": "On layered crystals in our tests, it missed measured formation enthalpies by 0.08 eV per atom and volumes by 1.9% on average. Its competing phases and elements may have used any of our builds. Put on one zero, their energies agreed within 0.13 meV per atom in nine of ten, but about one magnetic run in fifty ended in another state."}, "notes": ["A learned potential took the relaxation's first steps, and DFT finished it. No distortion of lower symmetry was looked for, except any that an order of spins or orbitals brings, so the crystal may be unstable against one.", "The values with spin–orbit coupling rest on a further run, with no atom moved. All the others leave it out.", "The hull is built from a list of measured and predicted phases of these elements, in the same method. Most of those were relaxed by a learned potential and then loosely by DFT, which in a few left the potential's cell as it was.", "In our tests the cohesive energies of 22 transition metals missed by 0.4 eV per atom on average, and a compound carries its elements' errors in proportion.", "A label such as Mo1 counts that element's sites, in the structure's order.", "The formation energy is relative to bcc W, bcc Mo, trigonal Se and orthorhombic S₈."], "caution": "Some of these results are doubtful; see the notes after them.", "structure": {"cell": {"a": 3.255, "c": 19.965}, "sites": [["W", "1a", 0, 0, 0], ["Mo", "1a", 0, 0, 0.3498], ["Mo", "1b", "1/3", "2/3", 0.6801], ["Se", "1a", 0, 0, 0.5962], ["Se", "1a", 0, 0, 0.7639], ["Se", "1b", "1/3", "2/3", 0.2659], ["Se", "1b", "1/3", "2/3", 0.4337], ["S", "1b", "1/3", "2/3", 0.0769], ["S", "1b", "1/3", "2/3", 0.9231]], "relaxed_in": "r²SCAN+rVV10", "before_relaxation": {"source": "a calculated one from the Alexandria database", "space_group": "P3m1", "cell": {"a": 3.275, "c": 22.055}, "sites": [["W", "1a", 0, 0, 0], ["Mo", "1a", 0, 0, 0.3468], ["Mo", "1b", "1/3", "2/3", 0.6783], ["Se", "1a", 0, 0, 0.6016], ["Se", "1a", 0, 0, 0.755], ["Se", "1b", "1/3", "2/3", 0.2701], ["Se", "1b", "1/3", "2/3", 0.4235], ["S", "1b", "1/3", "2/3", 0.07], ["S", "1b", "1/3", "2/3", 0.93]]}}, "values": {"formation_energy_eV_per_atom": -0.787, "energy_above_hull_meV_per_atom": 21, "cohesive_energy_eV_per_atom": 4.94, "band_gap_eV": 0.83, "gap_is_direct": false, "least_direct_gap_eV": 1.04, "density_g_per_cm3": 6.85, "volume_Å3_per_atom": 20.35, "magnetic_order": "none", "formation_energy_with_spin_orbit_eV_per_atom": -0.778, "band_gap_with_spin_orbit_eV": 0.8, "least_direct_gap_with_spin_orbit_eV": 0.95, "dimensions_of_bonding": 2, "is_polar": true, "nearest_neighbours_Å": {"W–S": 2.43, "Mo–Se": 2.52}, "neighbours": {"W": "6 S at 2.43 Å and 6 W at 3.25 Å [WS₆ trigonal prism]", "Mo1 and Mo2": "6 Se at 2.52 Å and 6 Mo at 3.25 Å [MoSe₆ trigonal prism]", "Se1, Se2, Se3 and Se4": "3 Mo at 2.52 Å", "S1 and S2": "3 W at 2.43 Å"}, "lowest_mixture_of_other_formulas": [{"formula": "MoSe2", "space_group": "R3m", "share_of_atoms": 0.667, "formation_energy_eV_per_atom": -0.754, "structure_is_from": "the Materials Project"}, {"formula": "WS2", "space_group": "P6_3/mmc", "share_of_atoms": 0.333, "formation_energy_eV_per_atom": -0.916, "structure_is_from": "the Materials Project"}], "energy_above_that_mixture_meV_per_atom": 21}, "notes_on_the_results": {"notes": ["In a separate calculation of its elastic constants at 0 K, a strain lowered the structure's energy, so it came out mechanically unstable. These values are for it undistorted.", "Through its 6 S, W shares edges with 6 W. Through its 6 Se, each Mo shares edges with 6 Mo.", "The strongest bonds, judged by their lengths, form layers, and the shortest contact between those is Se–S at 3.69 Å.", "Another structure of this formula, one from the Materials Project in space group P-6m2, is level with the crystal, and has nearly the same volume.", "No moments survive from a start with parallel spins.", "The band gap is indirect, from A to K. The least direct gap lies at H.", "At its size, the gap in r²SCAN+rVV10 is typically 20 to 40% too narrow, by our tests, and can be under half the real one."]}, "run_times": {"relaxation_and_ground_state": ["The learned potential PET-MAD, first guess at the structure, which DFT may not use (9 atoms): 16 s on 4 vCPUs (Intel Xeon).", "r²SCAN+rVV10 single point, 2 runs (9 atoms): 10 s (144 k-points) and 24 s (98 k-points, spin-polarised) on 4 vCPUs (AMD EPYC).", "r²SCAN+rVV10 relaxation, 2 runs (9 atoms, 98 k-points): 14 s (2 steps) and 37 s (7 steps) on 4 vCPUs (AMD EPYC).", "r²SCAN+rVV10 relaxation (9 atoms, 288 k-points, 2 steps): 9 s on 16 vCPUs (AMD EPYC).", "r²SCAN+rVV10 single point with band energies (9 atoms, 144 k-points, bands at 105 k-points): 10 s on 16 vCPUs (AMD EPYC).", "r²SCAN+rVV10 single point with band energies (9 atoms, 144 k-points, bands at 21 k-points): 24 s on 4 vCPUs (AMD EPYC).", "r²SCAN+rVV10+SOC single point with band energies (9 atoms, 144 k-points, bands at 11 k-points): 17 s on 16 vCPUs (AMD EPYC).", "Together these used 18 vCPU-minutes."]}}